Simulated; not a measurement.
{"guest": "Sb", "face": "hexagonal MoSi₂(10-11)", "about": "Sb in place of Mo, from the face inwards. That bears on whether it gathers at the face of a growing film of MoSi2, or is buried in it. The face was cut from the crystal with a = 4.61, c = 6.60 Å, with Si outermost.", "method": "Plane-wave PAW DFT in VASP 6.6.1, with its usual datasets at 450 eV. rev-vdW-DF2 made the structures, from the proposals of the learned potential PET-MAD. RPBE, BEEF-vdW and r²SCAN+rVV10 are single points on those, with all lengths scaled to each one's own lattice. The face is an ideal one, in a small cell with no other defect, and energies are electronic unless they say otherwise. The slab is Mo18Si40, 10.2 Å thick with its lowest 18 atoms held, in a cell of 0.71 nm² by 23.8 Å. Its k-mesh is 3×3 for structures and 4×4 shifted for energies, which are extrapolated from a Gaussian smearing of 0.2 eV, and have a dipole correction. The slab's runs have no spin, and each state was tested for a magnet from one start in rev-vdW-DF2. Against rev-vdW-DF2's, lengths are +0.5% in RPBE, +0.0% in BEEF-vdW, -0.5% in r²SCAN+rVV10. The guest is counted from SbH3 less 3/2 H2, in the gas, and the atom that it replaces from solid Mo, which needn't be in equilibrium with this compound.", "search": "One Mo atom was replaced in each of 4 of its planes. At each site, PET-MAD relaxed 32 starts up to 1.5 Å off the site, and DFT the lowest one or two that stayed within 2.4 Å of it and left the other atoms on theirs. Any structure in which whole planes of the film had slid was set aside, even if lower, since these values are for the unfaulted film. The guest may be lower between the atoms, on top of the face, or where a neighbour has filled the site, none of which is sought here, and nor is any barrier.", "known_errors": ["Our check against measurements, mostly quoted ones, had only lone atoms in pure metals, with no halogen and only two on a lattice site. It added the interstitials' zero-point energies. For the deepest H's energy against the enthalpy of solution in the bulk, in 14 cases (H), rev-vdW-DF2 was off by a mean 0.11 eV (24% of their mean size), and by 21% in the changes between them, which met our mark. The first figure is 42% in RPBE, 52% in BEEF-vdW and 23% in r²SCAN+rVV10. For the face's state against the deepest, beside the enthalpy of segregation, in 15 cases (C, S, Si and H), rev-vdW-DF2 was off by a mean 0.29 eV (23% of their mean size), and by 56% in the changes between them, which missed our mark. The first figure is 25% in RPBE, 25% in BEEF-vdW and 30% in r²SCAN+rVV10. Those on a lattice site were off by 0.70 eV (50%) and 0.75 eV (79%), against measurements that we had marked beforehand as weak.", "In random samples, the differences between a case's states and tops moved by a mean 0.01 eV (1% of their mean size) and at most 0.10 eV, in 174 cases, with two more k-points each way in rev-vdW-DF2. Lone atoms' formation energies then moved by a mean 0.01 eV (1% of their mean size) and at most 0.14 eV, in 171 cases. The Bader charges' grid wasn't tested.", "Our DFT code, a second code with its own datasets, differed on the energies between states and tops by a mean 0.02 eV (1% of their mean size) and at most 0.14 eV, in 122 cases, and in r²SCAN+rVV10 by a mean 0.02 eV (1% of their mean size) and at most 0.15 eV, in 122 cases. It didn't repeat the formation energies.", "On lattice sites, a larger slab moved those differences in rev-vdW-DF2 by a mean 0.11 eV (13% of their mean size) and at most 0.53 eV, in 18 cases, and the formation energies by a mean 0.09 eV (5% of their mean size) and at most 0.59 eV, in 20 cases.", "Between the atoms, a larger slab moved those differences in rev-vdW-DF2 by a mean 0.08 eV (4% of their mean size) and at most 0.37 eV, in 9 cases, and the formation energies by a mean 0.05 eV (4% of their mean size) and at most 0.20 eV, in 9 cases.", "With three times the starts, on the same potential, 1 of 119 states and 1 of 15 tops were new or over 0.05 eV lower."], "sites": [{"site_under_the_outermost_atoms_Å": 1.2, "the_guest_lies": "beside or over the vacancy, rather than in it", "formation_energy_eV": {"rev-vdW-DF2": 0.05, "RPBE": 0.62, "BEEF-vdW": 0.33, "r²SCAN+rVV10": 0.33, "range": "0.57 eV, 171% of their mean size", "signs": "agree"}, "energy_over_that_at_4.6_Å_eV": {"rev-vdW-DF2": -4.21, "RPBE": -4.17, "BEEF-vdW": -4.3, "r²SCAN+rVV10": -4.65, "range": "0.48 eV, 11% of their mean size", "signs": "agree"}, "in_rev-vdW-DF2": {"move_off_the_site_Å": 2.0, "height_over_the_clean_face's_outermost_atoms_Å": 0.61, "nearest_neighbours_Å": {"Si": [2.65, 2.87, 2.93], "Mo": [3.21]}, "bader_charge_e": 0.02, "largest_move_of_a_film_atom_Å": 0.5, "it_and_its_neighbours_Å": "Sb 0.00 0.00 0.61; Si 1.35 2.04 -0.41; Si -2.06 1.91 0.01; Si -0.85 -2.74 0.04; Mo 2.26 -0.22 -1.66"}}, {"site_under_the_outermost_atoms_Å": 1.7, "outcome": "No minimum was found with the guest on that site. DFT's starts ended 3 with the guest over 2.4 Å from the site."}, {"site_under_the_outermost_atoms_Å": 2.4, "outcome": "No minimum was found with the guest on that site. DFT's starts ended 2 with one of the film's atoms moved by over 1.5 Å."}, {"site_under_the_outermost_atoms_Å": 4.6, "the_guest_lies": "in the site", "formation_energy_eV": {"rev-vdW-DF2": 4.26, "RPBE": 4.79, "BEEF-vdW": 4.63, "r²SCAN+rVV10": 4.97, "range": "0.71 eV, 15% of their mean size", "signs": "agree"}, "in_rev-vdW-DF2": {"move_off_the_site_Å": 0.24, "height_over_the_clean_face's_outermost_atoms_Å": -4.35, "nearest_neighbours_Å": {"Si": [2.63, 2.75, 2.79, 2.81, 2.84, 2.87, 2.88, 2.91, 2.94, 2.98], "Mo": [3.01, 3.07]}, "bader_charge_e": 0.17, "largest_move_of_a_film_atom_Å": 0.44, "it_and_its_neighbours_Å": "Sb 0.00 0.00 -4.35; Si 1.84 1.82 -3.92; Si 1.89 -0.59 -2.45; Si -2.67 -0.79 -4.60; Si -0.14 -2.61 -3.31; Si -0.10 2.47 -5.75; Si -1.27 -0.40 -6.90; Si -1.52 2.17 -3.23; Si 1.31 -2.18 -5.76; Si 1.31 0.38 -6.95; Si -1.47 -0.36 -1.79; Mo 0.41 1.35 -1.70; Mo 2.96 -0.31 -5.09"}}], "doubts": ["Some of these results are doubtful; see the notes after them."], "notes_on_the_results": {"doubts": ["The state at 1.2 Å isn't the lowest that was found. A structure with the guest over 2.4 Å from the site lies 0.14 eV lower, in rev-vdW-DF2 on the structures' mesh, and such structures weren't sought for themselves."]}, "run_times": ["rev-vdW-DF2 single points on a crystal at several volumes in VASP, 2 runs (1 to 9 atoms): 353 to 502 s each on 16 vCPUs (AMD EPYC, Intel Xeon).", "RPBE single points on a crystal at several volumes in VASP, 2 runs (1 to 9 atoms): 25 to 166 s each on 16 vCPUs (AMD EPYC, Intel Xeon).", "BEEF-vdW single points on a crystal at several volumes in VASP, 2 runs (1 to 9 atoms): 420 to 733 s each on 16 vCPUs (AMD EPYC).", "r²SCAN+rVV10 single points on a crystal at several volumes in VASP, 2 runs (1 to 9 atoms): 94 to 584 s each on 16 vCPUs (AMD EPYC).", "a search with the learned potential PET-MAD, 5 runs (58 atoms): 49 to 151 s each on 16 vCPUs (AMD EPYC).", "rev-vdW-DF2 relaxation of a slab in VASP, with the learned potential PET-MAD choosing the steps, 12 runs (58 atoms): 462 to 3,689 s each on 16 vCPUs (AMD EPYC, Intel Xeon).", "rev-vdW-DF2 single point on a slab in VASP, with Bader's charges by critic2, 3 runs (58 atoms): 423 to 605 s each on 16 vCPUs (AMD EPYC).", "RPBE, BEEF-vdW and r²SCAN+rVV10 single points on a slab in VASP, 3 runs (58 atoms): 1,493 to 2,511 s each on 16 vCPUs (AMD EPYC).", "rev-vdW-DF2 test for spin in VASP, 3 runs (58 atoms): 850 to 1,044 s each on 16 vCPUs (AMD EPYC).", "rev-vdW-DF2 relaxation of a molecule, and its single points in four functionals, in VASP, 2 runs (2 to 4 atoms): 132 to 213 s each on 16 vCPUs (AMD EPYC)."]}